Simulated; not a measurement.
{"formula": "Ba3SnO5", "space_group": "I4/mcm", "property": "phonon spectrum", "method": {"name": "harmonic phonons by finite displacements in r²SCAN", "program": "Our DFT code for the forces and phonopy 4.13 for the interpolation, with our own scripts for the force constants and sums", "known_error": "In our tests of r²SCAN, 11 of 136 crystals with a measured structure had an imaginary mode, and in 7 crystals whose lowest mode was at 20i to 73i cm⁻¹, VASP's lay within 9 cm⁻¹ of it."}, "notes": ["The force constants are from frozen waves at 4 distinct wavevectors, on a superlattice that is at least 14 Å across.", "The LO–TO splitting is from Born charges and ε∞ found by perturbation theory in our DFT code with r²SCAN.", "The optical frequencies at Γ are without the shift of the longitudinal modes.", "The zone's boundary is listed only where a wave doubles the cell.", "The dispersion's lines are in the reciprocal axes of the conventional cell, and run from Γ up to the wave that doubles the primitive cell. A point with * is interpolated, which is least sure for the lowest branches, and can make a real mode imaginary. At ζ = 0 the longitudinal modes have their shift for that direction.", "A negative frequency is an imaginary one.", "Wavevectors q are in the reciprocal axes of the conventional cell.", "The values leave out spin–orbit coupling.", "The remaining notes are on the crystal's structure and ground state.", "The gap of an oxide of Zn, Cd, In or tetravalent Sn in r²SCAN is often half the real one."], "caution": "Some of these results are doubtful; see the notes after them.", "values": {"has_imaginary_modes": true, "most_imaginary_frequency_cm-1": -124, "most_imaginary_at": "q = (0, 0, 1)", "highest_frequency_cm-1": 714, "optical_frequencies_at_gamma_cm-1": [-99, -43, 47, 53, 53, 62, 62, 73, 73, 74, 81, 84, 84, 89, 100, 101, 101, 106, 110, 126, 126, 128, 128, 140, 144, 144, 159, 180, 180, 185, 204, 206, 206, 236, 236, 246, 272, 272, 296, 300, 305, 337, 337, 643, 643, 658, 658, 660, 665, 698, 700], "highest_longitudinal_frequency_at_gamma_cm-1": 714, "frequencies_at_zone_boundary_cm-1": {"q = (0, 0, 1)": [-124, -35, 23, 23, 47, 55, 55, 59, 68, 68, 77, 77, 94, 96, 96, 99, 100, 100, 102, 109, 123, 123, 126, 126, 133, 140, 140, 150, 150, 154, 180, 204, 212, 224, 224, 224, 226, 226, 263, 263, 270, 279, 294, 321, 342, 342, 642, 642, 658, 663, 663, 702, 709, 713], "q = (1/2, 1/2, 0)": [-94, -40, 18, 23, 41, 59, 64, 69, 72, 76, 83, 85, 85, 89, 90, 94, 99, 100, 101, 102, 112, 118, 128, 128, 130, 133, 148, 154, 156, 158, 164, 185, 192, 200, 217, 226, 229, 235, 242, 250, 264, 275, 321, 322, 353, 375, 641, 646, 659, 660, 672, 676, 699, 710], "q = (1/2, 0, 1/2)": [-70, -70, 38, 38, 50, 50, 62, 62, 71, 71, 77, 77, 86, 86, 92, 92, 102, 102, 109, 109, 113, 113, 122, 122, 133, 133, 138, 138, 157, 157, 174, 174, 201, 201, 232, 232, 237, 237, 263, 263, 291, 291, 321, 321, 336, 336, 643, 643, 660, 660, 680, 680, 703, 703]}, "dispersion_cm-1": {"(ζ, 0, 0)": {"ζ = 0": [-100, -43, 0, 0, 0, 47, 53, 54, 62, 62, 73, 73, 74, 81, 84, 89, 91, 100, 101, 106, 110, 115, 126, 126, 128, 140, 144, 144, 156, 159, 180, 180, 185, 204, 206, 234, 236, 246, 272, 272, 296, 300, 305, 334, 337, 355, 643, 643, 658, 660, 665, 697, 698, 700], "ζ = 1/2*": [-102, 18, 37, 38, 40, 63, 64, 64, 66, 72, 73, 74, 83, 87, 90, 97, 97, 102, 106, 110, 112, 114, 115, 124, 126, 135, 145, 150, 150, 158, 170, 181, 192, 207, 231, 234, 237, 238, 257, 273, 276, 305, 317, 318, 328, 348, 642, 645, 659, 661, 676, 683, 700, 706], "ζ = 1": [-124, -35, 23, 23, 47, 55, 55, 59, 68, 68, 77, 77, 94, 96, 96, 99, 100, 100, 102, 109, 123, 123, 126, 126, 133, 140, 140, 150, 150, 154, 180, 204, 212, 224, 224, 224, 226, 226, 263, 263, 270, 279, 294, 321, 342, 342, 642, 642, 658, 663, 663, 702, 709, 713]}, "(ζ, ζ, 0)": {"ζ = 0": [-100, -43, 0, 0, 0, 47, 53, 54, 62, 62, 73, 73, 74, 81, 84, 89, 91, 100, 101, 106, 110, 115, 126, 126, 128, 140, 144, 144, 156, 159, 180, 180, 185, 204, 206, 234, 236, 246, 272, 272, 296, 300, 305, 334, 337, 355, 643, 643, 658, 660, 665, 697, 698, 700], "ζ = 1/4*": [-96, -29, 10, 38, 43, 57, 60, 62, 68, 70, 70, 80, 82, 88, 89, 98, 99, 101, 102, 102, 102, 113, 118, 122, 128, 134, 151, 151, 156, 166, 169, 171, 176, 212, 214, 237, 238, 244, 245, 274, 279, 300, 308, 314, 347, 368, 642, 644, 659, 659, 667, 686, 700, 706], "ζ = 1/2": [-94, -40, 18, 23, 41, 59, 64, 69, 72, 76, 83, 85, 85, 89, 90, 94, 99, 100, 101, 102, 112, 118, 128, 128, 130, 133, 148, 154, 156, 158, 164, 185, 192, 200, 217, 226, 229, 235, 242, 250, 264, 275, 321, 322, 353, 375, 641, 646, 659, 660, 672, 676, 699, 710]}, "(0, 0, ζ)": {"ζ = 0": [-44, -43, 0, 0, 0, 47, 53, 53, 62, 62, 73, 73, 74, 81, 84, 84, 89, 100, 101, 101, 106, 110, 126, 126, 128, 128, 144, 144, 147, 180, 180, 185, 204, 206, 206, 227, 236, 236, 272, 272, 296, 300, 305, 309, 337, 337, 643, 643, 658, 658, 665, 698, 700, 714], "ζ = 1/2*": [-88, -39, 29, 29, 40, 47, 49, 49, 58, 61, 61, 78, 78, 87, 87, 95, 100, 104, 104, 108, 119, 119, 123, 123, 131, 131, 142, 142, 152, 171, 183, 193, 212, 212, 214, 215, 234, 234, 268, 268, 287, 288, 298, 317, 340, 340, 642, 642, 661, 661, 661, 700, 705, 713], "ζ = 1": [-124, -35, 23, 23, 47, 55, 55, 59, 68, 68, 77, 77, 94, 96, 96, 99, 100, 100, 102, 109, 123, 123, 126, 126, 133, 140, 140, 150, 150, 154, 180, 204, 212, 224, 224, 224, 226, 226, 263, 263, 270, 279, 294, 321, 342, 342, 642, 642, 658, 663, 663, 702, 709, 713]}}, "density_of_states": {"bin_width_cm-1": 40, "percent_of_modes": [3, 15, 19, 13, 7, 9, 6, 5, 4, 1, 0, 0, 0, 0, 0, 0, 10, 5], "percent_imaginary": 4.1}, "mean_frequency_cm-1": null, "zero_point_energy_meV_per_atom": null, "vibrational_entropy_J_per_K_mol_atoms": null, "isochoric_heat_capacity_J_per_K_mol_atoms": null}, "structure": {"cell": {"a": 7.317, "c": 12.409}, "sites": [["Ba", "4a", 0, 0, 0.25], ["Ba", "8h", 0.1812, 0.6812, 0], ["Sn", "4b", 0, 0.5, 0.25], ["O", "4c", 0, 0, 0], ["O", "16l", 0.1474, 0.6474, 0.3481]], "relaxed_in": "r²SCAN", "starting_structure": "a calculated one from the Alexandria database"}, "ground_state": {"method": "r²SCAN", "program": "our DFT code", "energy_above_hull_meV_per_atom": 111, "magnetic_order": "none"}, "notes_on_the_results": {"notes": ["There are imaginary modes at 4 of the 4 wavevectors that were calculated. The lowest calculated mode is 124i cm⁻¹ at the zone-boundary point q = (0, 0, 1). It has 89% of its kinetic energy on O and 11% on Ba. O moves furthest. So the crystal would distort at 0 K, unless zero-point motion prevents it. Heat can make such a structure stable, which harmonic phonons can't show.", "The sums over the modes don't count as values, since they need every mode to be real. With every imaginary mode, which is 4.1% of all, taken as a real one of the same size, the sums over the zone give a mean frequency of 227 cm⁻¹, a zero-point energy of 42.3 meV per atom, and at 298 K an entropy of 33.5 and a heat capacity of 21.7 J/(K·mol of atoms). The lowest gap in the spectrum runs from 375 to 641 cm⁻¹."]}, "run_times": {"this_property": ["Our DFT code, r²SCAN single point (18 atoms, 128 k-points): 18 s on 4 vCPUs (AMD EPYC).", "Our DFT code, r²SCAN single point, 41 runs: from 16 s (18 atoms, 128 k-points) to 59 s (36 atoms, 64 k-points) on 16 vCPUs (AMD EPYC), summing to 26 min.", "Our DFT code, r²SCAN DFPT permittivity and Born charges with their ground state (18 atoms, 75 k-points, further k-points of its own for the field's response): 18 s on 16 vCPUs (AMD EPYC).", "phonopy, phonon spectrum and thermal properties from given force constants (18 atoms): 4 s on 4 vCPUs (AMD EPYC).", "phonopy, phonon density of states from given force constants (18 atoms): 2 s on 4 vCPUs (AMD EPYC).", "phonopy, phonon dispersion from given force constants (18 atoms): 1 s on 4 vCPUs (AMD EPYC).", "Together these used 7.0 vCPU-hours."]}}